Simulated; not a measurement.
{"formula": "K3CuMg2F9", "space_group": "C2/m", "property": "relaxed structure and formation energy", "method": {"name": "r²SCAN", "program": "dft", "known_error": "On oxides and halides in our tests, it missed measured formation enthalpies by 0.07 eV per atom and volumes by 1% on average. Its competing phases and elements may have used any of our builds. Put on one zero, their energies agreed within 0.13 meV per atom in nine of ten, but about one magnetic run in fifty ended in another state."}, "notes": ["A learned potential took the relaxation's first steps, and DFT finished it. No distortion of lower symmetry was looked for, except any that an order of spins or orbitals brings, so the crystal may be unstable against one.", "The hull is built from a list of measured and predicted phases of these elements, in the same method. Most of those were relaxed by a learned potential and then loosely by DFT, which in a few left the potential's cell as it was.", "In our tests the cohesive energies of 22 transition metals missed by 0.4 eV per atom on average, and a compound carries its elements' errors in proportion.", "A label such as K1 counts that element's sites, in the structure's order.", "The formation energy is relative to bcc K, fcc Cu, hcp Mg and F₂ molecules.", "Our list of phases has no other structure of this formula, so none was compared.", "Its gap is called direct or indirect in the zone of the magnetic cell, which is twice as large as the crystal's primitive cell and folds its bands.", "r²SCAN can choose the wrong magnetic order, or give one to a crystal that really has none."], "caution": "Some of these results are doubtful; see the notes after them.", "structure": {"cell": {"a": 9.711, "b": 5.702, "c": 6.932, "beta": 91.65}, "sites": [["K", "2a", 0, 0, 0], ["K", "4i", 0.3363, 0, 0.3365], ["Cu", "2c", 0, 0, 0.5], ["Mg", "4i", 0.3312, 0, 0.837], ["F", "2b", 0, 0.5, 0], ["F", "4e", 0.25, 0.25, 0], ["F", "4i", 0.1571, 0, 0.6696], ["F", "8j", 0.0914, 0.2564, 0.3307]], "relaxed_in": "r²SCAN", "before_relaxation": {"source": "a calculated one from the Alexandria database", "space_group": "P-3m1", "cell": {"a": 5.746, "c": 7.045}, "sites": [["K", "1a", 0, 0, 0], ["K", "2d", "1/3", "2/3", 0.338], ["Cu", "1b", 0, 0, 0.5], ["Mg", "2d", "1/3", "2/3", 0.8379], ["F", "3e", 0.5, 0, 0], ["F", "6i", 0.1686, 0.8314, 0.6692]]}}, "values": {"formation_energy_eV_per_atom": -3.165, "energy_above_hull_meV_per_atom": 17, "cohesive_energy_eV_per_atom": 4.35, "band_gap_eV": 1.13, "gap_is_direct": true, "least_direct_gap_eV": 1.13, "density_g_per_cm3": 3.47, "volume_Å3_per_atom": 12.79, "magnetic_order": "antiferromagnetic", "kind_of_order_is_decided_in_this_method": false, "net_moment_μB_per_formula_unit": 0.0, "dimensions_of_bonding": 3, "is_polar": false, "nearest_neighbours_Å": {"Cu–F": 1.9, "Mg–F": 1.96, "K–F": 2.77}, "neighbours": {"K1 and K2": "12 F at 2.77 to 2.93 Å [KF₁₂ cuboctahedron]", "Cu": "6 F (2 at 1.90 and 4 at 2.09 Å) [CuF₆ octahedron, uneven bonds]", "Mg": "6 F at 1.96 to 2.02 Å [MgF₆ octahedron]", "F1 and F2": "2 Mg at 1.96 to 2.00 Å (180° apart) and 4 K at 2.82 to 2.86 Å", "F3 and F4": "1 Cu at 1.90 to 2.09 Å, 1 Mg at 1.97 to 2.02 Å and 4 K at 2.77 to 2.93 Å"}, "shortest_distances_of_other_pairs_Å": {"K–Mg": 3.44, "K–Cu": 3.44, "K–K": 3.85, "Cu–Mg": 3.92, "Mg–Mg": 3.93}, "lowest_mixture_of_other_formulas": [{"formula": "KMgF3", "space_group": "Pm-3m", "share_of_atoms": 0.667, "formation_energy_eV_per_atom": -3.577, "structure_is_from": "the Materials Project"}, {"formula": "KCuF3", "space_group": "I4/mcm", "share_of_atoms": 0.333, "formation_energy_eV_per_atom": -2.39, "structure_is_from": "the Materials Project"}], "energy_above_that_mixture_meV_per_atom": 17}, "notes_on_the_results": {"notes": ["The crystal's relaxation began in space group P-3m1 with 15 atoms in the primitive cell, and didn't keep that symmetry.", "Through its 6 F, Cu shares corners with 6 Mg. Through its 6 F, Mg shares corners with 3 Cu and 3 Mg (Mg–F–Mg 180°). That count leaves out K.", "The magnetic order is undecided, since the lowest states are too close to rank with confidence.", "The gap depends on the order: in r²SCAN and on the same k-points, another state, with a net moment of 1.0 μB per formula unit, has a gap that is 0.10 eV narrower.", "Without a U, the gap in r²SCAN of a compound with moments on an open d shell can be several times too narrow."]}, "run_times": {"relaxation_and_ground_state": ["The learned potential PET-MAD, first guess at the structure, which DFT may not use (15 atoms): 11 s on 4 vCPUs (AMD EPYC).", "r²SCAN single point, 2 runs (15 atoms, spin-polarised): 25 s (4×4×4 k-mesh) and 47 s (5×5×5 k-mesh, light settings) on 4 vCPUs (Intel Xeon).", "r²SCAN relaxation, 3 runs (spin-polarised): from 16 s (15 atoms, 288 k-points, 4 steps) to 48 s (15 atoms, 96 k-points, 9 steps) on 16 vCPUs, summing to 82 s.", "r²SCAN single point, 2 runs (15 atoms, 144 k-points, light settings): 16 s (spin-polarised) and 21 s on 4 vCPUs (Intel Xeon).", "r²SCAN single point, 10 runs (spin-polarised): from 5 s (15 atoms, 5×5×5 k-mesh, light settings) to 23 s (30 atoms, 108 k-points) on 16 vCPUs, summing to 2.4 min.", "r²SCAN single point with band energies, 2 runs (30 atoms, 108 k-points, spin-polarised): 22 s (bands at 36 k-points) and 77 s (bands at 75 k-points) on 16 vCPUs.", "Together these used 94 vCPU-minutes."]}}